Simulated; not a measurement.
{"formula": "C20H18", "space_group": "P-1", "property": "Bader charges", "method": {"name": "r²SCAN+rVV10, with Bader's analysis of the density", "program": "our DFT code", "known_error": "In our tests on over 100 crystals, our DFT code's and VASP's mean charges of an element differed by 0.01 e in the median, and by about 0.3 e at most, in perchlorates, where our DFT code's match a calculation with all the electrons."}, "notes": ["Sites are numbered by element in the order of the structure's list, and are given only where an element's atoms differ by 0.05 e or more.", "A Bader charge is not an oxidation state: in a salt it's usually smaller, and in an alloy it also counts how the atoms share the space.", "Our own script averages the atoms' charges, and gives any maximum of the density on a bond between two like atoms of a non-metal or metalloid to those atoms.", "The remaining notes are on the crystal's structure and ground state.", "In a crystal of molecules, the gap in r²SCAN+rVV10 was typically 35 to 45% narrower than by G₀W₀ in our tests."], "structure": {"cell": {"a": 5.892, "b": 9.517, "c": 12.77, "alpha": 72.08, "beta": 86.2, "gamma": 79.37}, "sites": [["C", "2i", 0.0008, 0.2527, 0.4265], ["C", "2i", 0.0349, 0.8724, 0.1496], ["C", "2i", 0.0446, 0.7188, 0.1954], ["C", "2i", 0.0598, 0.4141, 0.381], ["C", "2i", 0.1258, 0.2024, 0.5384], ["C", "2i", 0.1512, 0.1496, 0.3707], ["C", "2i", 0.1891, 0.3913, 0.1305], ["C", "2i", 0.2167, 0.9391, 0.1646], ["C", "2i", 0.236, 0.6292, 0.2559], ["C", "2i", 0.25, 0.4611, 0.2989], ["C", "2i", 0.27, 0.3363, 0.0436], ["C", "2i", 0.3053, 0.395, 0.4198], ["C", "2i", 0.34, 0.3933, 0.2092], ["C", "2i", 0.3675, 0.133, 0.4038], ["C", "2i", 0.3641, 0.224, 0.4825], ["C", "2i", 0.3441, 0.7136, 0.8888], ["C", "2i", 0.4064, 0.8513, 0.2262], ["C", "2i", 0.4161, 0.6973, 0.2712], ["C", "2i", 0.425, 0.6564, 0.8027], ["C", "2i", 0.5039, 0.2823, 0.0338], ["H", "2i", 0.006, 0.4308, 0.1385], ["H", "2i", 0.0988, 0.3328, 0.8146], ["H", "2i", 0.1148, 0.0596, 0.8976], ["H", "2i", 0.066, 0.2764, 0.5888], ["H", "2i", 0.0706, 0.4966, 0.6052], ["H", "2i", 0.0953, 0.1098, 0.3076], ["H", "2i", 0.1168, 0.0864, 0.5856], ["H", "2i", 0.1837, 0.749, 0.5706], ["H", "2i", 0.1488, 0.3344, 0.9839], ["H", "2i", 0.1613, 0.7547, 0.8959], ["H", "2i", 0.2115, 0.0588, 0.1288], ["H", "2i", 0.3056, 0.6534, 0.7426], ["H", "2i", 0.3484, 0.4702, 0.4615], ["H", "2i", 0.4349, 0.3711, 0.6813], ["H", "2i", 0.4327, 0.7615, 0.0336], ["H", "2i", 0.4524, 0.097, 0.761], ["H", "2i", 0.5221, 0.0771, 0.373], ["H", "2i", 0.5125, 0.1948, 0.5363]], "relaxed_in": "r²SCAN+rVV10", "starting_structure": "a measured one from the Crystallography Open Database"}, "values": {"mean_charges_e": {"C": -0.03, "H": 0.04}, "charges_of_unlike_sites_e": {"C1": 0.04, "C2": -0.05, "C3": -0.05, "C4": -0.08, "C5": 0.01, "C6": -0.08, "C7": -0.04, "C8": -0.05, "C9": -0.01, "C10": 0.01, "C11": -0.05, "C12": -0.08, "C13": 0.01, "C14": -0.07, "C15": 0.03, "C16": -0.04, "C17": -0.05, "C18": -0.05, "C19": -0.04, "C20": -0.03, "H1": 0.04, "H2": 0.04, "H3": 0.05, "H4": 0.01, "H5": 0.03, "H6": 0.06, "H7": 0.01, "H8": 0.02, "H9": 0.04, "H10": 0.04, "H11": 0.06, "H12": 0.04, "H13": 0.03, "H14": 0.04, "H15": 0.06, "H16": 0.05, "H17": 0.05, "H18": 0.03}, "mean_basin_volumes_Å3": {"C": 10.4, "H": 6.8}}, "ground_state": {"method": "r²SCAN+rVV10", "program": "our DFT code", "energy_above_hull_meV_per_atom": 206, "magnetic_order": "none"}, "notes_on_the_results": {"notes": ["The remaining notes are on the crystal's structure and ground state.", "Its volume ends 8% smaller than in the measured structure from which it began. The calculation leaves out thermal and zero-point expansion."]}, "run_times": {"this_property": ["Our DFT code, r²SCAN+rVV10 single point with Bader charges (76 atoms, 72 k-points): 34 s on 16 vCPUs (AMD EPYC)."]}}